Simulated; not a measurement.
{"formula": "La2C2Bi", "space_group": "C2/c", "property": "optical response and colour of a metal", "method": {"name": "r²SCAN", "program": "dft", "known_error": "In our tests on 21 metals, its reflectance near 633 nm missed the measured one by 4 percentage points in the median, but by 19 to 28 in copper, TiN and AuAl₂, and in an earlier test by 38 in VN."}, "notes": ["The spectrum is that of independent particles, without local fields or spin–orbit coupling. The free electrons' damping isn't calculated, but taken as 0.1 eV. The transitions between bands are smeared by 0.1 eV, and their lifetimes, which would smooth peaks and dips, are left out.", "A reflectance is a flat surface's at normal incidence, and the colour is that of its mirror reflection in daylight. They and ε are means over polarisations. The film is free-standing and has that mean ε, and the sunlight is AM1.5G. The sphere is far smaller than the wavelength, and a value for a range is a mean over photon energy.", "r²SCAN misplaces the f levels of La, so the transitions from or to them are unreliable.", "The lowest plasmon is taken as the first energy at which ε₁ rises through zero with an ε₂ under 2, or under 5 if that zero is sharp. The strongest peak of energy loss can lie far higher. Over 8 eV ε₁ often grazes zero, so the plasmon can be many eV wide, and another zero could have counted. Its energy hasn't been tested against measurement."], "structure": {"cell": {"a": 14.539, "b": 4.477, "c": 7.864, "beta": 102.29}, "sites": [["La", "8f", 0.1418, 0.1939, 0.1295], ["C", "8f", 0.2385, 0.3538, 0.5481], ["Bi", "4e", 0, 0.7003, 0.25]], "relaxed_in": "r²SCAN", "starting_structure": "a calculated one from the Alexandria database"}, "values": {"unscreened_plasma_energy_of_free_electrons_eV": 2.42, "least_unscreened_plasma_energy_over_polarisations_eV": 1.98, "polarisation_of_plasmon_and_onset": "in the direction in which the crystal conducts best", "lowest_plasmon_eV": 9.98, "interband_onset_eV": null, "reflectance_percent": {"450 nm": 37, "550 nm": 37, "633 nm": 37, "650 nm": 37}, "permittivity_at_633_nm": {"ε1": 5.8, "ε2": 10}, "interband_ε2": {"0.5 eV": 3.6, "0.75 eV": 9.8, "1 eV": 11, "1.25 eV": 7.2, "1.5 eV": 12, "2 eV": 9.9, "3 eV": 8.2, "5 eV": 6.0}, "colour_CIELAB": {"L*": 67, "a*": -1, "b*": 0, "C*": 1}, "sunlight_absorbed_by_an_opaque_piece_percent": 62, "daylight_through_a_10_nm_film_percent": 39, "width_of_hyperbolic_range_eV": 0.02, "absorption_of_a_small_sphere_in_water_um2_per_um3": {"400 to 700 nm": 17, "700 to 1350 nm": 6.3}, "mean_interband_ε2_from_800_to_2500_nm": 9.0}, "ground_state": {"method": "r²SCAN", "program": "dft", "energy_above_hull_meV_per_atom": 93, "magnetic_order": "none"}, "notes_on_the_results": {"notes": ["The free electrons' plasma energy is 2.42 eV (2.6 along b, 2.6 nearly perpendicular to the bc plane and 2.0 at 4° from c). The plasmon is given for light polarised in the direction in which the crystal conducts best. That polarisation's ε₁ first rises through zero at 0.58 eV, but with an ε₂ of 8.1 that is too damped to count as a plasmon. The lowest zero that is sharp, or has little loss, is the plasmon at 9.98 eV.", "Up to 8 eV, the mean ε₂ of the transitions between bands has local peaks of 13 at 0.9 eV, 13 at 1.6 eV and 8.3 at 3.9 eV. For light polarised in the direction in which the crystal conducts best, the ε₂ of the transitions between bands is already over 1 at 0.3 eV, the lowest energy that is looked at, so no onset is given. A clear window, in which it stays under 1 just above the plasmon, is looked for only where the plasmon lies under 5 eV.", "At 633 nm, depending on the polarisation, the reflectance runs from 33 to 39%, a contrast of 5 points by the unrounded values.", "The absorption of a small sphere of it in water has no strong, clear peak between 0.5 and 5 eV, but rises to 50 μm² per μm³ by 5 eV. The sphere's plasmon needs ε₁ near −3.5 and a small ε₂.", "From 5.96 eV to 6.53 eV, ε₁ is negative for one polarisation and positive for another, and that is the widest of several such stretches. But to count as hyperbolic it has to be larger in size than ε₂ in both, and no such range is 0.05 eV wide. Within that stretch it comes nearest at 6.38 eV, where ε is −1.1 + 6.6i at 35° from c and 1.1 + 6.7i at 47° from a."]}, "run_times": {"this_property": ["r²SCAN single point with independent-particle optics (10 atoms, 240 k-points, 120-point k-mesh for the optics, 164 bands, k·p interpolation between the k-points): 39 s on 16 vCPUs (AMD EPYC)."]}}